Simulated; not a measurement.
{"formula": "SrAg6Al2", "space_group": "P4/mmm", "property": "relaxed structure and formation energy", "method": {"name": "r²SCAN", "program": "dft", "known_error": "On alloys and other crystals with few anions or none in our tests, it missed measured formation enthalpies by 0.05 eV per atom and volumes by 1.5% on average. Its competing phases and elements may have used any of our builds. Put on one zero, their energies agreed within 0.13 meV per atom in nine of ten, but about one magnetic run in fifty ended in another state."}, "notes": ["A learned potential took the relaxation's first steps, and DFT finished it. No distortion of lower symmetry was looked for, except any that an order of spins or orbitals brings, so the crystal may be unstable against one.", "The hull is built from a list of measured and predicted phases of these elements, in the same method. Most of those were relaxed by a learned potential and then loosely by DFT, which in a few left the potential's cell as it was.", "In our tests the cohesive energies of 22 transition metals missed by 0.4 eV per atom on average, and a compound carries its elements' errors in proportion.", "The states at the Fermi level are averaged over about 0.1 eV.", "A label such as Ag1 counts that element's sites, in the structure's order.", "The formation energy is relative to fcc Sr (ferromagnetic in r²SCAN, unlike the real metal; the moments lower that metal by about 8 meV per Sr atom), fcc Ag and fcc Al.", "Our list of phases has no other structure of this formula, so none was compared."], "structure": {"cell": {"a": 4.591, "c": 8.592}, "sites": [["Sr", "1a", 0, 0, 0], ["Ag", "1b", 0, 0, 0.5], ["Ag", "1d", 0.5, 0.5, 0.5], ["Ag", "4i", 0, 0.5, 0.304], ["Al", "2h", 0.5, 0.5, 0.1556]], "relaxed_in": "r²SCAN", "before_relaxation": {"source": "a calculated one from the Alexandria database", "space_group": "P4/mmm", "cell": {"a": 4.532, "c": 8.998}, "sites": [["Sr", "1a", 0, 0, 0], ["Ag", "1b", 0, 0, 0.5], ["Ag", "1d", 0.5, 0.5, 0.5], ["Ag", "4i", 0, 0.5, 0.2978], ["Al", "2h", 0.5, 0.5, 0.1486]]}}, "values": {"formation_energy_eV_per_atom": -0.128, "energy_above_hull_meV_per_atom": 64, "cohesive_energy_eV_per_atom": 3.04, "band_gap_eV": 0.0, "states_at_fermi_level_per_eV_per_atom": 0.38, "unenhanced_sommerfeld_coefficient_mJ_per_K2_per_mol_of_atoms": 0.89, "density_g_per_cm3": 7.23, "volume_Å3_per_atom": 20.13, "magnetic_order": "none", "dimensions_of_bonding": 3, "is_polar": false, "nearest_neighbours_Å": {"Ag–Al": 2.63, "Ag–Ag": 2.85, "Sr–Ag": 3.48}, "neighbours": {"Sr": "8 Ag at 3.48 Å and 8 Al at 3.51 Å", "Ag1": "12 Ag (8 at 2.85 and 4 at 3.25 Å) [distorted cuboctahedron]", "Ag2": "12 Ag (8 at 2.85 and 4 at 3.25 Å) and 2 Al at 2.96 Å", "Ag3": "2 Al at 2.63 Å, 9 Ag (4 at 2.85, 4 at 3.25 and 1 at 3.37 Å) and 2 Sr at 3.48 Å", "Al": "5 Ag (4 at 2.63 and 1 at 2.96 Å), 1 Al at 2.67 Å and 4 Sr at 3.51 Å"}, "lowest_mixture_of_other_formulas": [{"formula": "Sr2Ag6Al3", "space_group": "R-3c", "share_of_atoms": 0.611, "formation_energy_eV_per_atom": -0.286, "structure_is_by_analogy": true}, {"formula": "Ag4Al", "space_group": "P2_13", "share_of_atoms": 0.278, "formation_energy_eV_per_atom": -0.062, "structure_is_by_analogy": true}, {"formula": "Ag", "share_of_atoms": 0.111}], "energy_above_that_mixture_meV_per_atom": 64}, "notes_on_the_results": {"notes": ["No lower state came from starting with parallel spins."]}, "run_times": {"relaxation_and_ground_state": ["The learned potential PET-MAD, first guess at the structure, which DFT may not use (9 atoms): 15 s on 4 vCPUs (AMD EPYC).", "r²SCAN single point, 5 runs (9 atoms): from 6 s (192 k-points, light settings) to 22 s (75 k-points, spin-polarised) on 4 vCPUs, summing to 67 s.", "r²SCAN relaxation (9 atoms, 216 k-points, 6 steps): 16 s on 4 vCPUs (AMD EPYC).", "r²SCAN single point with band energies (9 atoms, 294 k-points, bands at 126 k-points): 7 s on 16 vCPUs (AMD EPYC).", "Together these used 8.4 vCPU-minutes."]}}